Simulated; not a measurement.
{"formula": "RbTlBiBr6", "space_group": "P312", "property": "relaxed structure and formation energy", "method": {"name": "r²SCAN+rVV10", "program": "dft"}, "notes": ["A learned potential took the relaxation's first steps, and DFT finished it. No distortion of lower symmetry was looked for, except any that an order of spins or orbitals brings, so the crystal may be unstable against one.", "The values with spin–orbit coupling rest on a further run, with no atom moved and the spins started along c. All the others leave it out. In our tests on four compounds of Pb, formation energies lay 0.12 eV per atom below measured enthalpies on average without the coupling, and 0.03 below with it.", "The hull is built from a list of measured and predicted phases of these elements, in the same method. Most of those were relaxed by a learned potential and then loosely by DFT, which in a few left the potential's cell as it was.", "Without spin–orbit coupling, which lowers free atoms of Tl, Pb, Bi and Po, the cohesive energy is too high.", "The formation energy is relative to bcc Rb, hcp Tl, rhombohedral Bi and solid Br₂.", "Our list of phases has no other structure of this formula, so none was compared.", "Its gap is called direct or indirect in the zone of the magnetic cell, which is twice as large as the crystal's primitive cell and folds its bands.", "r²SCAN+rVV10 can choose the wrong magnetic order, or give one to a crystal that really has none."], "caution": "Some of these results are doubtful; see the notes after them.", "values": {"formation_energy_eV_per_atom": -0.989, "energy_above_hull_meV_per_atom": 86, "cohesive_energy_eV_per_atom": 2.61, "band_gap_eV": 0.25, "gap_is_direct": false, "least_direct_gap_eV": 0.4, "density_g_per_cm3": 4.65, "volume_Å3_per_atom": 38.84, "magnetic_order": "antiferromagnetic", "kind_of_order_is_decided_in_this_method": true, "net_moment_μB_per_formula_unit": 0.0, "formation_energy_with_spin_orbit_eV_per_atom": -0.932, "band_gap_with_spin_orbit_eV": 0.23, "dimensions_of_bonding": 3, "is_polar": false, "nearest_neighbours_Å": {"Bi–Br": 2.87, "Tl–Br": 2.97, "Rb–Br": 3.38}, "neighbours": {"Rb": "6 Br at 3.38 Å [RbBr₆ octahedron, angles 85 to 93°]", "Tl": "6 Br at 2.97 Å [TlBr₆ octahedron, angles 82 to 99°]", "Bi": "6 Br at 2.87 Å [BiBr₆ octahedron, angles 86 to 99°]", "Br": "1 Bi at 2.87 Å, 1 Tl at 2.97 Å (Bi–Br–Tl 96°) and 1 Rb at 3.38 Å"}, "lowest_mixture_of_other_formulas": [{"formula": "Rb3Bi2Br9", "space_group": "P2_1/c", "share_of_atoms": 0.518, "formation_energy_eV_per_atom": -1.372, "structure_is_from": "the Materials Project"}, {"formula": "TlBr3", "space_group": "C2/m", "share_of_atoms": 0.222, "formation_energy_eV_per_atom": -0.577, "structure_is_by_analogy": true}, {"formula": "Tl2BiBr5", "space_group": "Pnma", "share_of_atoms": 0.222, "formation_energy_eV_per_atom": -0.925, "structure_is_by_analogy": true}, {"formula": "BiBr3", "space_group": "C2/m", "share_of_atoms": 0.037, "formation_energy_eV_per_atom": -0.814, "structure_is_from": "the Materials Project"}], "energy_above_that_mixture_meV_per_atom": 86}, "structure": {"cell": {"a": 7.541, "c": 7.098}, "sites": [["Rb", "1a", 0, 0, 0], ["Tl", "1d", "1/3", "2/3", 0.5], ["Bi", "1f", "2/3", "1/3", 0.5], ["Br", "6l", 0.3809, 0.0103, 0.2591]], "relaxed_in": "r²SCAN+rVV10", "before_relaxation": {"source": "a calculated one from the Alexandria database", "space_group": "P312", "cell": {"a": 7.684, "c": 7.553}, "sites": [["Rb", "1a", 0, 0, 0], ["Tl", "1d", "1/3", "2/3", 0.5], ["Bi", "1f", "2/3", "1/3", 0.5], ["Br", "6l", 0.3809, 0.014, 0.2724]]}}, "notes_on_the_results": {"notes": ["Through its 6 Br, Tl shares edges with 3 Bi. Through its 6 Br, Bi shares edges with 3 Tl. That count leaves out Rb.", "Spin–orbit coupling changes the gap by at most a third, and on average narrows the direct gaps by under a third of the least one, so the bands are taken not to be inverted by it.", "In r²SCAN+rVV10, a gap as narrow as this crystal's is often half the real one, or less."], "on_the_method": {"known_error": "On compounds with a large volume per atom in our tests, it missed measured formation enthalpies by 0.06 eV per atom and volumes by 1.7% on average. Its competing phases and elements may have used any of our builds. Put on one zero, their energies agreed within 0.13 meV per atom in nine of ten, but about one magnetic run in fifty ended in another state."}}, "run_times": {"relaxation_and_ground_state": ["The learned potential PET-MAD, first guess at the structure, which DFT may not use (9 atoms): 15 s on 4 vCPUs (Intel Xeon).", "r²SCAN+rVV10 single point, 3 runs (9 atoms): from 11 s (4×4×4 k-mesh, light settings) to 20 s (3×3×3 k-mesh, spin-polarised) on 4 vCPUs (Intel Xeon), summing to 48 s.", "r²SCAN+rVV10 single point, 3 runs (18 atoms, 32 k-points, spin-polarised, light settings): 11 to 20 s each on 16 vCPUs (Intel Xeon), summing to 46 s.", "r²SCAN+rVV10 relaxation, 4 runs (spin-polarised): from 21 s (9 atoms, 5×5×5 k-mesh, 7 steps) to 30 s (9 atoms, 7×7×7 k-mesh, 2 steps) on 16 vCPUs, summing to 98 s.", "r²SCAN+rVV10 single point with band energies, 3 runs (18 atoms, spin-polarised): from 9 s (32 k-points, bands at 8 k-points) to 88 s (196 k-points, bands at 39 k-points) on 16 vCPUs, summing to 2.9 min.", "r²SCAN+rVV10+SOC single point with band energies, 2 runs (18 atoms, 32 k-points): 49 s (bands at 8 k-points) and 63 s (with a search for the band edges over many further k-points) on 16 vCPUs (Intel Xeon).", "Together these used 2.0 vCPU-hours."]}}